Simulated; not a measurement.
{"formula": "TlMn3S6", "space_group": "P-3m1", "property": "Bader charges", "method": {"name": "r²SCAN+rVV10, with Bader's analysis of the density", "program": "our DFT code", "known_error": "In our tests on over 100 crystals, our DFT code's and VASP's mean charges of an element differed by 0.01 e in the median, and by about 0.3 e at most, in perchlorates, where our DFT code's match a calculation with all the electrons."}, "notes": ["Sites are numbered by element in the order of the structure's list, and are given only where an element's atoms differ by 0.05 e or more.", "A Bader charge is not an oxidation state: in a salt it's usually smaller, and in an alloy it also counts how the atoms share the space.", "Our own script averages the atoms' charges, and gives any maximum of the density on a bond between two like atoms of a non-metal or metalloid to those atoms.", "Electrons between the atoms, as in an electride, count as an atom's unless the density has a maximum there.", "The values leave out spin–orbit coupling.", "The remaining notes are on the crystal's structure and ground state.", "Without a U, r²SCAN+rVV10 can turn an insulating sulfide or selenide with moments into a metal, as r²SCAN did GaV₄S₈ in our tests, though most such metals had no gap in HSE06 either.", "r²SCAN+rVV10 can give a metal moments that are too large, or that the real one lacks, and can choose the wrong order."], "caution": "The crystal's structure or ground state is in some doubt; see the notes after the results.", "structure": {"cell": {"a": 3.398, "c": 19.024}, "sites": [["Tl", "1a", 0, 0, 0], ["Mn", "1b", 0, 0, 0.5], ["Mn", "2c", 0, 0, 0.2115], ["S", "2d", "1/3", "2/3", 0.1405], ["S", "2d", "1/3", "2/3", 0.432], ["S", "2d", "1/3", "2/3", 0.7206]], "relaxed_in": "r²SCAN+rVV10", "starting_structure": "a calculated one, made by putting other elements into a structure from the Materials Project or the Crystallography Open Database and relaxing it with the learned potential PET-OMat"}, "values": {"mean_charges_e": {"Tl": 0.4, "Mn": 1.34, "S": -0.74}, "charges_of_unlike_sites_e": {"S1": -0.85, "S2": -0.68, "S3": -0.68}, "mean_basin_volumes_Å3": {"Tl": 26.8, "Mn": 9.1, "S": 22.7}}, "ground_state": {"method": "r²SCAN+rVV10", "program": "our DFT code", "energy_above_hull_meV_per_atom": 21, "magnetic_order": "ferromagnetic", "kind_of_order_is_decided_in_this_method": false}, "notes_on_the_results": {"notes": ["The remaining notes are on the crystal's structure and ground state.", "The crystal's relaxation moved far from the starting structure.", "The magnetic order is undecided, since the lowest states are too close to rank with confidence."]}, "run_times": {"this_property": ["Our DFT code, r²SCAN+rVV10 single point with Bader charges (10 atoms, 1,024 k-points, spin-polarised): 33 s on 16 vCPUs (Intel Xeon)."]}}